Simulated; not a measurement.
{"series": "Knocking atoms off bare Mo(110), then modified (added H: 6 in the cell, or 7.2 per nm²), along the normal", "what_changes": "the kicked atoms", "about": "These values are gathered from the members' own records, and the series may have further members that aren't given here. A pair of members is compared in the methods that have both. The methods disagree on it if two put it in opposite orders, each by more than any stated margin, and it's otherwise too close to tell if one is within that margin. Signs are counted likewise. A percentage is null where the mean size is within the margin. Agreement between methods doesn't show that they're right.", "quantities": [{"quantity": "the least kick that takes it off, in eV", "methods_and_checks": ["Molecular dynamics in r²SCAN in VASP, on few k-points, with each threshold found to within 3%. Where surfaces are compared, each has one site, chosen for its few bonds to the host, and beside a foreign atom if any is. It needn't be the easiest site. A group's atoms all get the same velocity, and the threshold for a recoil of just one of them could be quite different. A sample was searched again in other functionals. Three thresholds in r²SCAN were checked against electron-beam damage. A threshold's largest part is the energy to free an atom, which was checked by 24 elements' cohesive energies, without zero-point or spin–orbit terms. In r²SCAN those are a mean of 0.36 eV (6%) off, and the differences between elements 0.51 eV (25%), of which 94% have the right sign. The three thresholds meet the marks that were set beforehand, but those differences miss theirs, of 20%, so a comparison between elemental solids is rough."], "members": [{"member": "H from atom 36, with 3 bonds to Mo", "r²SCAN": 3.23}, {"member": "Mo from atom 33, with 12 bonds to H and Mo", "r²SCAN": 7.92}, {"member": "MoH from atom 33, with 13 bonds to H and Mo", "note": "Mo leaves.", "r²SCAN": 7.88}]}, {"quantity": "the frozen removal energy, in eV", "methods_and_checks": ["In VASP, on few k-points. The energy to take the kicked atoms far away with every atom frozen, theirs and the slab's, as single points on the r²SCAN structure. The slab and the free atoms are each neutral, and each the lowest that a few starting spins led to. The other methods start from r²SCAN's electronic states, and only rVV10 has long-range dispersion. Nothing relaxes, so it's more than a desorption energy. It can't be measured."], "members": [{"member": "H from atom 36, with 3 bonds to Mo", "r²SCAN": 3.21, "r²SCAN+rVV10": 3.25, "PBEsol": 3.3, "RPBE": 2.95}, {"member": "Mo from atom 33, with 12 bonds to H and Mo", "r²SCAN": 7.6, "r²SCAN+rVV10": 7.99, "PBEsol": 9.27, "RPBE": 7.31}, {"member": "MoH from atom 33, with 13 bonds to H and Mo", "r²SCAN": 8.77, "r²SCAN+rVV10": 9.2, "PBEsol": 10.29, "RPBE": 8.14}], "agreement": {"margin": 0.1, "all methods": {"on_each_member's_sign": {"agree": 3, "disagree": 0}, "on_each_pair's_order": {"agree": 3, "disagree": 0}}, "r²SCAN+rVV10 against r²SCAN": {"on_each_member's_sign": {"agree": 3, "disagree": 0}, "on_each_pair's_order": {"agree": 3, "disagree": 0}, "mean_difference": 0.287, "mean_absolute_difference_as_percent_of_the_mean_size": 4.4, "mean_absolute_difference_in_changes_between_members_as_percent_of_their_mean_size": 7.0}, "PBEsol against r²SCAN": {"on_each_member's_sign": {"agree": 3, "disagree": 0}, "on_each_pair's_order": {"agree": 3, "disagree": 0}, "mean_difference": 1.09, "mean_absolute_difference_as_percent_of_the_mean_size": 16.8, "mean_absolute_difference_in_changes_between_members_as_percent_of_their_mean_size": 28.4}, "RPBE against r²SCAN": {"on_each_member's_sign": {"agree": 3, "disagree": 0}, "on_each_pair's_order": {"agree": 3, "disagree": 0}, "mean_difference": -0.393, "mean_absolute_difference_as_percent_of_the_mean_size": 6.0, "mean_absolute_difference_in_changes_between_members_as_percent_of_their_mean_size": 6.7}}}]}